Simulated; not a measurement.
{"formula": "La3RhO6", "space_group": "R-3", "property": "band gap", "method": {"name": "HSE06, without phonons or spin–orbit coupling, but for the values that name the coupling", "program": "dft"}, "notes": ["If this gap lies between the filled and the empty d levels of Rh, excitations within that shell can absorb light far below it.", "Coordinates of k are in the reciprocal axes of the conventional cell."], "structure": {"cell": {"a": 10.173, "c": 10.376}, "sites": [["La", "18f", 0.0477, 0.2686, 0.1805], ["Rh", "3a", 0, 0, 0], ["Rh", "3b", 0, 0, 0.5], ["O", "18f", 0.0308, 0.194, 0.904], ["O", "18f", 0.0394, 0.1989, 0.3992]], "relaxed_in": "r²SCAN", "starting_structure": "a calculated one from the Alexandria database"}, "values": {"band_gap_eV": 3.27, "gap_type": "indirect", "valence_top_at": "Γ", "conduction_bottom_at": "zone-boundary point k = (0.5, 0, 0.5)", "least_direct_gap_eV": 3.31, "least_direct_gap_at": "Γ", "band_gap_with_spin_orbit_eV": 3.22}, "ground_state": {"method": "r²SCAN", "program": "dft", "energy_above_hull_meV_per_atom": 61, "band_gap_eV": 1.72, "magnetic_order": "none"}, "notes_on_the_results": {"notes": ["The gap with spin–orbit coupling is HSE06's, less the 0.05 eV that the coupling takes from the gap in r²SCAN on this structure."], "on_the_method": {"known_error": "In our tests on 13 compounds of Ru, Rh or Os without moments, to which it gave under 2.3 eV, HSE06's gap was always wider than the measured one, by 0.35 eV on average."}}, "run_times": {"this_property": ["HSE06 single point with band energies (20 atoms, 54 k-points, bands at 2 k-points): 25 s on 16 vCPUs (AMD EPYC).", "r²SCAN+SOC single point with band energies (20 atoms, 54 k-points, with a search for the band edges over many further k-points): 22 s on 16 vCPUs (AMD EPYC).", "Together these used 13 vCPU-minutes.", "Of these, the runs added for a study of the band edges with spin–orbit coupling (methods run: r²SCAN+SOC) used 5.9 vCPU-minutes.", "A calculation may also rest on runs that weren't added for it."]}}